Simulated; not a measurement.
{"formula": "Ca2NbWO6", "space_group": "P2_1/c", "property": "infrared spectrum", "method": {"name": "r²SCAN+U (U = 3 eV on W), from the harmonic vibrations at Γ and the Born charges, with those charges from Berry phases, and with the electronic permittivity in HSE06", "program": "dft", "known_error": "In our tests of r²SCAN on 200 measured infrared and Raman lines of 41 crystals, half of the frequencies were within 1.6% and nine in ten within 7%, soft ones worst, but no intensity was compared with a measurement; none of those tests was on a magnet."}, "notes": ["By symmetry, the optical modes are 12Ag + 12Bg, seen in Raman spectra alone; and 17Au + 16Bu, seen in infrared spectra alone.", "Only a few kinds of bond are examined in naming a mode's motion, so it may also stretch others.", "The lines are at their harmonic, transverse frequencies. Stability away from Γ wasn't calculated. Intensities are areas, averaged over directions and for a mole of the formula as it's written. A relative one has the largest as 100, and is null where symmetry forbids the line. Brackets give the direction of the field that is absorbed. Only the main shares of the kinetic energy are given.", "The values leave out spin–orbit coupling.", "The remaining notes are on the crystal's structure and ground state.", "The gap in r²SCAN+U may be too narrow, but a U on Mo or W can also open a gap in a crystal that is really a metal.", "The magnetic orders were compared without spin–orbit coupling, which is strong on W, and can change which is lowest.", "r²SCAN+U can choose the wrong magnetic order, or give one to a crystal that really has none."], "caution": "Some of these results are doubtful; see the notes after them.", "structure": {"cell": {"a": 5.48, "b": 5.682, "c": 9.602, "beta": 125.04}, "sites": [["Ca", "4e", 0.2401, 0.0526, 0.7523], ["Nb", "2a", 0, 0, 0], ["W", "2d", 0.5, 0, 0.5], ["O", "4e", 0.1364, 0.2109, 0.4452], ["O", "4e", 0.2485, 0.6935, 0.4538], ["O", "4e", 0.3403, 0.0368, 0.243]], "relaxed_in": "r²SCAN+U (U = 3 eV on W)", "starting_structure": "a guess, made by putting other elements into a known structure and scaling its cell"}, "values": {"infrared_active_lines": 33, "strongest_line_cm-1": 543, "its_intensity_km_per_mol": 2020, "total_intensity_km_per_mol": 13078, "highest_polar_longitudinal_frequency_cm-1": 687, "lines": [{"frequency_cm-1": 97, "symmetry": "Au (∥ b)", "relative_intensity": 0, "raman_active": false, "kinetic_energy": "W 45%, Nb 22%, O 21%"}, {"frequency_cm-1": 105, "symmetry": "Bu (⊥ b)", "relative_intensity": 2, "raman_active": false, "kinetic_energy": "W 60%, O 21%, Nb 16%"}, {"frequency_cm-1": 135, "symmetry": "Au (∥ b)", "relative_intensity": 0, "raman_active": false, "kinetic_energy": "W 74%, Nb 16%"}, {"frequency_cm-1": 137, "symmetry": "Au (∥ b)", "relative_intensity": 0, "raman_active": false, "kinetic_energy": "Ca 51%, Nb 22%, W 20%"}, {"frequency_cm-1": 141, "symmetry": "Bu (⊥ b)", "relative_intensity": 4, "raman_active": false, "kinetic_energy": "Ca 57%, Nb 30%"}, {"frequency_cm-1": 144, "symmetry": "Ag", "relative_intensity": null, "raman_active": true, "kinetic_energy": "O 55%, Ca 45%"}, {"frequency_cm-1": 155, "symmetry": "Bg", "relative_intensity": null, "raman_active": true, "kinetic_energy": "O 56%, Ca 44%"}, {"frequency_cm-1": 155, "symmetry": "Ag", "relative_intensity": null, "raman_active": true, "kinetic_energy": "Ca 54%, O 46%"}, {"frequency_cm-1": 157, "symmetry": "Au (∥ b)", "relative_intensity": 2, "raman_active": false, "kinetic_energy": "Ca 77%, W 17%"}, {"frequency_cm-1": 162, "symmetry": "Bu (⊥ b)", "relative_intensity": 14, "raman_active": false, "kinetic_energy": "Ca 62%, W 20%"}, {"frequency_cm-1": 184, "symmetry": "Ag", "relative_intensity": null, "raman_active": true, "kinetic_energy": "Ca 92%"}, {"frequency_cm-1": 186, "symmetry": "Bu (⊥ b)", "relative_intensity": 12, "raman_active": false, "kinetic_energy": "Ca 62%, W 22%"}, {"frequency_cm-1": 192, "symmetry": "Bg", "relative_intensity": null, "raman_active": true, "kinetic_energy": "Ca 61%, O 39%"}, {"frequency_cm-1": 196, "symmetry": "Au (∥ b)", "relative_intensity": 9, "raman_active": false, "kinetic_energy": "Ca 48%, O 19%, W 17%"}, {"frequency_cm-1": 209, "symmetry": "Bg", "relative_intensity": null, "raman_active": true, "kinetic_energy": "O 58%, Ca 42%"}, {"frequency_cm-1": 210, "symmetry": "Au (∥ b)", "relative_intensity": 0, "raman_active": false, "kinetic_energy": "Nb 37%, W 22%, O 21%"}, {"frequency_cm-1": 223, "symmetry": "Bg", "relative_intensity": null, "raman_active": true, "kinetic_energy": "Ca 61%, O 39%"}, {"frequency_cm-1": 235, "symmetry": "Au (∥ b)", "relative_intensity": 3, "raman_active": false, "kinetic_energy": "O 76%"}, {"frequency_cm-1": 236, "symmetry": "Bu (⊥ b)", "relative_intensity": 14, "raman_active": false, "kinetic_energy": "O 44%, W 36%, Nb 16%"}, {"frequency_cm-1": 242, "symmetry": "Bu (⊥ b)", "relative_intensity": 10, "raman_active": false, "kinetic_energy": "O 39%, W 37%, Nb 22%"}, {"frequency_cm-1": 245, "symmetry": "Bg", "relative_intensity": null, "raman_active": true, "kinetic_energy": "Ca 60%, O 40%"}, {"frequency_cm-1": 252, "symmetry": "Ag", "relative_intensity": null, "raman_active": true, "kinetic_energy": "Ca 63%, O 37%"}, {"frequency_cm-1": 258, "symmetry": "Ag", "relative_intensity": null, "raman_active": true, "kinetic_energy": "O 66%, Ca 34%"}, {"frequency_cm-1": 265, "symmetry": "Au (∥ b)", "relative_intensity": 5, "raman_active": false, "kinetic_energy": "Nb 41%, W 25%, O 23%"}, {"frequency_cm-1": 265, "symmetry": "Bu (⊥ b)", "relative_intensity": 7, "raman_active": false, "kinetic_energy": "O 33%, Nb 29%, Ca 28%"}, {"frequency_cm-1": 273, "symmetry": "Au (∥ b)", "relative_intensity": 4, "raman_active": false, "kinetic_energy": "O 84%"}, {"frequency_cm-1": 297, "symmetry": "Bu (⊥ b)", "relative_intensity": 25, "raman_active": false, "kinetic_energy": "Nb 54%, O 35%"}, {"frequency_cm-1": 308, "symmetry": "Ag", "relative_intensity": null, "raman_active": true, "kinetic_energy": "O 91%"}, {"frequency_cm-1": 312, "symmetry": "Au (∥ b)", "relative_intensity": 4, "raman_active": false, "kinetic_energy": "O 68%, Ca 17%"}, {"frequency_cm-1": 315, "symmetry": "Bu (⊥ b)", "relative_intensity": 10, "raman_active": false, "kinetic_energy": "O 74%"}, {"frequency_cm-1": 324, "symmetry": "Au (∥ b)", "relative_intensity": 55, "raman_active": false, "kinetic_energy": "O 58%, Nb 32%"}, {"frequency_cm-1": 330, "symmetry": "Bg", "relative_intensity": null, "raman_active": true, "kinetic_energy": "O 78%, Ca 22%"}, {"frequency_cm-1": 335, "symmetry": "Bu (⊥ b)", "relative_intensity": 73, "raman_active": false, "kinetic_energy": "O 69%, Nb 22%"}, {"frequency_cm-1": 342, "symmetry": "Au (∥ b)", "relative_intensity": 7, "raman_active": false, "kinetic_energy": "O 56%, Nb 23%, Ca 18%"}, {"frequency_cm-1": 351, "symmetry": "Bu (⊥ b)", "relative_intensity": 28, "raman_active": false, "kinetic_energy": "O 54%, Nb 24%, Ca 17%"}, {"frequency_cm-1": 357, "symmetry": "Ag", "relative_intensity": null, "raman_active": true, "kinetic_energy": "O 95%"}, {"frequency_cm-1": 362, "symmetry": "Bg", "relative_intensity": null, "raman_active": true, "kinetic_energy": "O 93%"}, {"frequency_cm-1": 364, "symmetry": "Bu (⊥ b)", "relative_intensity": 38, "raman_active": false, "kinetic_energy": "O 89%"}, {"frequency_cm-1": 394, "symmetry": "Au (∥ b)", "relative_intensity": 23, "raman_active": false, "kinetic_energy": "O 75%, Nb 17%"}, {"frequency_cm-1": 409, "symmetry": "Ag", "relative_intensity": null, "raman_active": true, "kinetic_energy": "O 100%"}, {"frequency_cm-1": 415, "symmetry": "Bu (⊥ b)", "relative_intensity": 2, "raman_active": false, "kinetic_energy": "O 77%"}, {"frequency_cm-1": 419, "symmetry": "Ag", "relative_intensity": null, "raman_active": true, "kinetic_energy": "O 100%"}, {"frequency_cm-1": 420, "symmetry": "Bg", "relative_intensity": null, "raman_active": true, "kinetic_energy": "O 98%"}, {"frequency_cm-1": 444, "symmetry": "Bg", "relative_intensity": null, "raman_active": true, "kinetic_energy": "O 100%"}, {"frequency_cm-1": 459, "symmetry": "Au (∥ b)", "relative_intensity": 1, "raman_active": false, "kinetic_energy": "O 75%, Nb 18%"}, {"frequency_cm-1": 516, "symmetry": "Bu (⊥ b)", "relative_intensity": 12, "raman_active": false, "kinetic_energy": "O 96%", "motion": "stretches Nb–O and W–O"}, {"frequency_cm-1": 521, "symmetry": "Au (∥ b)", "relative_intensity": 78, "raman_active": false, "kinetic_energy": "O 96%", "motion": "stretches Nb–O and W–O"}, {"frequency_cm-1": 532, "symmetry": "Au (∥ b)", "relative_intensity": 8, "raman_active": false, "kinetic_energy": "O 94%", "motion": "stretches Nb–O and W–O"}, {"frequency_cm-1": 543, "symmetry": "Bu (⊥ b)", "relative_intensity": 100, "raman_active": false, "kinetic_energy": "O 96%", "motion": "stretches Nb–O and W–O"}, {"frequency_cm-1": 548, "symmetry": "Au (∥ b)", "relative_intensity": 23, "raman_active": false, "kinetic_energy": "O 96%", "motion": "stretches W–O and Nb–O"}, {"frequency_cm-1": 552, "symmetry": "Bu (⊥ b)", "relative_intensity": 74, "raman_active": false, "kinetic_energy": "O 96%", "motion": "stretches W–O and Nb–O"}, {"frequency_cm-1": 623, "symmetry": "Ag", "relative_intensity": null, "raman_active": true, "kinetic_energy": "O 100%", "motion": "stretches W–O and Nb–O"}, {"frequency_cm-1": 624, "symmetry": "Bg", "relative_intensity": null, "raman_active": true, "kinetic_energy": "O 100%", "motion": "stretches W–O and Nb–O"}, {"frequency_cm-1": 641, "symmetry": "Ag", "relative_intensity": null, "raman_active": true, "kinetic_energy": "O 100%", "motion": "stretches W–O and Nb–O"}, {"frequency_cm-1": 706, "symmetry": "Bg", "relative_intensity": null, "raman_active": true, "kinetic_energy": "O 99%", "motion": "stretches W–O and Nb–O"}, {"frequency_cm-1": 743, "symmetry": "Ag", "relative_intensity": null, "raman_active": true, "kinetic_energy": "O 100%", "motion": "stretches Nb–O and W–O"}, {"frequency_cm-1": 752, "symmetry": "Bg", "relative_intensity": null, "raman_active": true, "kinetic_energy": "O 100%", "motion": "stretches Nb–O and W–O"}]}, "ground_state": {"method": "r²SCAN+U", "program": "dft", "energy_above_hull_meV_per_atom": 63, "magnetic_order": "antiferromagnetic"}, "notes_on_the_results": {"notes": ["Those differ slightly, which adds to the error of any difference between the runs, and can by itself fail a check.", "The field's k-mesh was a little too coarse. So HSE06's response is corrected by half of the change that PBEsol+U shows from that mesh to a converged one, since HSE06's electronic permittivity changed by about that share in our tests. Uncorrected, the mean electronic permittivity is 7.27. In our tests HSE06's electronic permittivity was 5% below the measured one in MnO, and 7 to 25% below PBEsol+U's in four oxides.", "The Born charges, as means over directions and each element's atoms, are 2.53 for Ca, 7.75 for Nb, 2.94 for W and −2.62 for O. A line's dipole needn't follow from the mean Born charges, since their principal values run from −4.80 to −1.45 for O.", "The remaining notes are on the crystal's structure and ground state.", "The lowest calculated mixture of competing phases rests on the fitted energy of W, with which that metal's compounds are usually off by 0.1 eV for each of its atoms, and seldom by over 0.3. Alloys and other metal-rich compounds of W are left out in r²SCAN+U, and one of them might lower the mixture.", "In rougher runs, whose k-points may differ, another magnetic order lies only 0.1 meV per W above the one that is given, and has a gap in r²SCAN+U that is about 0.4 eV wider.", "A non-collinear magnetic order, of which none was calculated, is likely to be lower."]}, "run_times": {"this_property": ["r²SCAN+U finite-difference Γ-point phonons with their ground state (20 atoms, 75 k-points, spin-polarised): 13 min on 16 vCPUs (AMD EPYC).", "r²SCAN+U single point with Berry-phase polarisation, 31 runs (20 atoms, 120 k-points, spin-polarised): 20 to 80 s each on 16 vCPUs, summing to 18 min.", "HSE06 single point (20 atoms, 24 k-points, spin-polarised): 36 s on 16 vCPUs (AMD EPYC).", "HSE06 DFPT permittivity and Born charges with their ground state (20 atoms, 24 k-points, spin-polarised): 19 min on 32 vCPUs (AMD EPYC).", "PBEsol+U single point (20 atoms, 36 k-points, spin-polarised): 15 s on 4 vCPUs (AMD EPYC).", "PBEsol+U single point (20 atoms, 150 k-points, spin-polarised): 16 s on 16 vCPUs (AMD EPYC).", "PBEsol+U single point with band energies, 2 runs (20 atoms, 150 k-points, spin-polarised): 28 s (bands at 68 k-points) and 48 s (bands at 146 k-points) on 16 vCPUs (AMD EPYC).", "PBEsol+U DFPT permittivity and Born charges with their ground state (20 atoms, 24 k-points, spin-polarised): 65 s on 16 vCPUs (AMD EPYC).", "PBEsol+U DFPT permittivity and Born charges with their ground state (20 atoms, 75 k-points, further k-points of its own for the field's response, spin-polarised): 2.0 min on 16 vCPUs (AMD EPYC).", "Together these used 20 vCPU-hours."]}}